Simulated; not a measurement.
{"formula": "SrAlF5", "space_group": "P2_12_12_1", "property": "relaxed structure and formation energy", "method": {"name": "r²SCAN", "program": "dft", "known_error": "On oxides and halides in our tests, it missed measured formation enthalpies by 0.07 eV per atom and volumes by 1% on average. Its competing phases and elements may have used any of our builds. Put on one zero, their energies agreed within 0.13 meV per atom in nine of ten, but about one magnetic run in fifty ended in another state."}, "notes": ["A learned potential took the relaxation's first steps, and DFT finished it. No distortion of lower symmetry was looked for, except any that an order of spins or orbitals brings, so the crystal may be unstable against one.", "The hull is built from a list of measured and predicted phases of these elements, in the same method. Most of those were relaxed by a learned potential and then loosely by DFT, which in a few left the potential's cell as it was.", "A label such as F1 counts that element's sites, in the structure's order.", "The formation energy is relative to fcc Sr (ferromagnetic in r²SCAN, unlike the real metal; the moments lower that metal by about 8 meV per Sr atom), fcc Al and F₂ molecules.", "The gap of a halide in r²SCAN is typically 25 to 35% too narrow, by our tests."], "caution": "Some of these results are doubtful; see the notes after them.", "structure": {"cell": {"a": 4.859, "b": 5.343, "c": 13.197}, "sites": [["Sr", "4a", 0.237, 0.1539, 0.3439], ["Al", "4a", 0.1925, 0.147, 0.0884], ["F", "4a", 0.036, 0.8468, 0.4916], ["F", "4a", 0.0565, 0.8799, 0.027], ["F", "4a", 0.0779, 0.6448, 0.3181], ["F", "4a", 0.1099, 0.0419, 0.6724], ["F", "4a", 0.1829, 0.5766, 0.646]], "relaxed_in": "r²SCAN", "before_relaxation": {"source": "a guess, made by putting other elements into another crystal's structure, and relaxing or resizing it with learned potentials", "space_group": "P2_12_12_1", "cell": {"a": 4.813, "b": 5.392, "c": 13.153}, "sites": [["Sr", "4a", 0.2345, 0.1492, 0.3437], ["Al", "4a", 0.1911, 0.1456, 0.0885], ["F", "4a", 0.0337, 0.8479, 0.4921], ["F", "4a", 0.0535, 0.8805, 0.0271], ["F", "4a", 0.0823, 0.6479, 0.3182], ["F", "4a", 0.1117, 0.0451, 0.6724], ["F", "4a", 0.1835, 0.5802, 0.6466]]}}, "values": {"formation_energy_eV_per_atom": -4.047, "energy_above_hull_meV_per_atom": 10, "cohesive_energy_eV_per_atom": 5.44, "band_gap_eV": 8.47, "gap_is_direct": true, "least_direct_gap_eV": 8.47, "density_g_per_cm3": 4.06, "volume_Å3_per_atom": 12.24, "magnetic_order": "none", "dimensions_of_bonding": 3, "is_polar": false, "nearest_neighbours_Å": {"Al–F": 1.77, "Sr–F": 2.44}, "neighbours": {"Sr": "11 F at 2.44 to 3.01 Å [1 more F at 3.46 Å]", "Al": "6 F at 1.77 to 1.87 Å [AlF₆ octahedron]", "F1": "2 Al at 1.84 and 1.87 Å (146° apart) and 1 Sr at 2.73 Å", "F2 and F4": "1 Al at 1.77 to 1.78 Å and 2 Sr at 2.44 to 2.62 Å", "F3": "1 Al at 1.80 Å and 3 Sr (1 at 2.63, 1 at 2.76 and 1 at 2.85 Å)", "F5": "1 Al at 1.77 Å and 3 Sr (1 at 2.50, 1 at 2.96 and 1 at 3.01 Å)"}, "shortest_distances_of_other_pairs_Å": {"Sr–Al": 3.38, "Al–Al": 3.54}, "lowest_mixture_of_other_formulas": [{"formula": "Sr5Al2F16", "space_group": "Ccce", "share_of_atoms": 0.657, "formation_energy_eV_per_atom": -4.128, "structure_is_from": "the Materials Project"}, {"formula": "AlF3", "space_group": "R-3c", "share_of_atoms": 0.343, "formation_energy_eV_per_atom": -3.87, "structure_is_from": "the Materials Project"}], "energy_above_that_mixture_meV_per_atom": -7}, "measured": ["Measured on SrAlF5 (P21/c): volume 12.76 Å³/atom (295 K, diffraction)."], "notes_on_the_results": {"notes": ["Through its 11 F, Sr shares faces with 2 Sr and 2 Al, edges with 2 Sr and 2 Al, and corners with 6 Sr and 2 Al. Through its 6 F, Al shares faces with 2 Sr, edges with 2 Sr, and corners with 2 Sr and 2 Al (Al–F–Al 146°).", "The crystal lies 10 meV per atom above another structure of this formula, a measured one (COD 1545625) in space group P2_1/c. That structure has a formation energy of −4.056 eV per atom and 12.6 Å³ per atom, and is listed with 56 atoms in its primitive cell. On its own mesh of k-points, that structure's gap is 8.4 eV in r²SCAN.", "The relaxed crystal is itself among the listed phases, one built by analogy with a form of BaAlF₅.", "No moments survive from a start with parallel spins.", "The band gap is direct, at Γ."]}, "run_times": {"relaxation_and_ground_state": ["The learned potential PET-MAD, first guess at the structure, which DFT may not use (28 atoms): 15 s on 4 vCPUs (AMD EPYC).", "r²SCAN single point (28 atoms, 32 k-points, spin-polarised): 34 s on 4 vCPUs (AMD EPYC).", "r²SCAN single point (28 atoms, 120 k-points): 15 s on 16 vCPUs (AMD EPYC).", "r²SCAN relaxation (28 atoms, 32 k-points, 5 steps): 15 s on 16 vCPUs (AMD EPYC).", "r²SCAN single point with band energies (28 atoms, 32 k-points, bands at 70 k-points): 18 s on 16 vCPUs (AMD EPYC).", "r²SCAN single point with band energies (28 atoms, 32 k-points, bands at 4 k-points): 26 s on 4 vCPUs (AMD EPYC).", "Together these used 18 vCPU-minutes."]}}